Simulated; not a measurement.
{"formula": "SbSBr", "space_group": "Pnma", "property": "an insulator's quasiparticle gap, as photoemission measures it", "method": {"name": "G₀W₀, starting from the crystal as relaxed in r²SCAN+rVV10", "program": "dft", "settings": {"start": "r²SCAN"}, "as_run": ["G₀W₀ from r²SCAN, by the DFT code, on the structure that r²SCAN+rVV10 relaxed in the DFT code, with the screening's full dependence on frequency and without spin–orbit coupling or phonons."], "by_quantity": ["band gap, least direct gap: G₀W₀ from r²SCAN"], "in_general": "One step of many-body perturbation theory corrects a starting functional's band edges for screened exchange and correlation. Excitons, phonons and spin–orbit coupling, which usually lower absorption edges, are left out. Started from r²SCAN it averaged 0.1 eV above 24 simple solids' measured gaps, and started from HSE06 0.3, scattering by 0.2. From r²SCAN, shallow filled d levels left gaps too narrow, by 1.4 eV in CuCl and 0.5 in ZnO, probably partly because our basis is incomplete. The DFT code calculates the quasiparticle levels. Our own scripts extrapolate them in plane waves and k-points, interpolate the corrections onto the crystal's denser bands, and for heavy atoms may estimate spin–orbit coupling from its effect in r²SCAN."}, "notes": ["G₀W₀ from r²SCAN, by the DFT code, on the structure that r²SCAN+rVV10 relaxed in the DFT code, with the screening's full dependence on frequency and without spin–orbit coupling or phonons."], "caution": "Some of these results are doubtful; see the notes after them.", "structure": {"cell": {"a": 8.332, "b": 3.948, "c": 9.774}, "sites": [["Sb", "4c", 0.1199, 0.25, 0.1331], ["S", "4c", 0.339, 0.25, 0.4531], ["Br", "4c", 0.0129, 0.25, 0.6762]], "relaxed_in": "r²SCAN+rVV10", "starting_structure": "a measured one from the Crystallography Open Database"}, "values": {"band_gap_by_G₀W₀_from_r²SCAN_in_eV": 2.65, "least_direct_gap_by_G₀W₀_from_r²SCAN_in_eV": 2.82, "excess_of_the_least_direct_gap_over_the_band_gap_by_G₀W₀_from_r²SCAN_in_eV": 0.18}, "notes_on_the_results": {"notes": ["Band gap by G₀W₀: 2.65 eV, indirect, from a point near k = (0, 0.22, 0) to a point near k = (0.25, 0, 0.33). The least direct gap is 2.82 eV, at a point near k = (0.17, 0, 0.33). Here k is in the reciprocal axes of the conventional cell.", "In r²SCAN without rVV10, G₀W₀'s two edge states lie 1.99 eV apart. With bare exact exchange in place of r²SCAN's exchange and correlation they would lie 7.3 eV apart, so screening takes back 4.7 eV. The quasiparticles' weights Z are 0.76 at the top and 0.79 at the bottom.", "Convergence: 20 k-points, with the screening and the empty bands cut off at 100 eV, give an unconverged 2.54 eV. Extrapolating the mesh, from 8 and 20 points, changes that by −0.01 eV. Extrapolating the basis, by runs with harder PAW files and cutoffs of up to 260 eV on a coarser mesh, and by a remainder that is fitted to higher cutoffs in small cells, changes it by +0.12 eV. An edge lies between the mesh's points, where the correction is interpolated. The numerical error is about ±0.06 eV, mostly from the basis.", "Spin–orbit coupling narrows r²SCAN's gap by 0.09 eV, and with its effect on each edge G₀W₀ would give about 2.56 eV."], "on_the_method": {"caveats": ["An edge lies between the mesh's points, where the correction is interpolated. The numerical error is about ±0.06 eV, mostly from the basis."], "uncertainty_of_the_calculation": {"band gap": "0.06 eV"}}}, "run_times": {"this_calculation": ["G₀W₀@r²SCAN quasiparticle energies with their ground state, 4 runs (12 atoms): from 27 s (2 k-points, 786 bands, 100 eV screening cutoff) to 95 s (2 k-points, 1,635 bands, 165 eV screening cutoff) on 4 vCPUs (Intel Xeon), summing to 4.0 min.", "G₀W₀@r²SCAN quasiparticle energies with their ground state, 2 runs (12 atoms): 25 s (20 k-points, 786 bands, 100 eV screening cutoff) and 49 s (2 k-points, 3,148 bands, 260 eV screening cutoff) on 16 vCPUs (Intel Xeon).", "r²SCAN+rVV10 single point with band energies, 2 runs (12 atoms, 36 k-points): 14 s (bands at 5 k-points) and 17 s (bands at 8 k-points) on 4 vCPUs (Intel Xeon).", "r²SCAN single point, 2 runs (12 atoms): 10 s (36 k-points) and 26 s (126 k-points) on 4 vCPUs (Intel Xeon).", "r²SCAN single point with band energies (12 atoms, 36 k-points, bands at 69 k-points): 9 s on 16 vCPUs (Intel Xeon).", "r²SCAN single point with band energies, 3 runs (12 atoms, 36 k-points): from 14 s (bands at 7 k-points) to 26 s (bands at 33 k-points) on 4 vCPUs (Intel Xeon), summing to 55 s.", "r²SCAN+SOC single point with band energies (12 atoms, 36 k-points, with a search for the band edges over many further k-points): 11 s on 16 vCPUs (Intel Xeon).", "Together these used 49 vCPU-minutes."]}}